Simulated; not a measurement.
{"formula": "NaLiSiF6", "space_group": "P312", "property": "refractive index and optical absorption", "method": {"name": "r²SCAN by independent particles, moved to HSE06's gap, without excitons, local fields, phonons or spin–orbit coupling", "program": "dft", "known_error": "In our tests on 54 crystals with direct gaps over 1.2 eV, it missed the refractive index measured below the gap by 3% on average, while Abbe numbers were about a quarter too high, and absorption near the edge was often only half the measured."}, "notes": ["The onsets rest on HSE06's gap, which is too narrow in such halides, and leave out excitons, which lower a real edge and so take back part of that error. In our tests on five, that gap lay from 1.5 eV under the measured edge of absorption to 0.3 above it.", "The remaining notes are on the crystal's structure and ground state.", "The gap of a halide in r²SCAN is typically 25 to 35% too narrow, by our tests."], "values": {"refractive_index_at_long_wavelengths": 1.34, "electronic_permittivity": 1.8, "refractive_index_at_589_nm": 1.35, "refractive_index_at_589_nm_by_polarisation": {"across c": 1.35, "along c": 1.34}, "birefringence_at_long_wavelengths": 0.005, "birefringence_at_589_nm": 0.005, "abbe_number": 150, "onset_of_direct_absorption_at_1_per_μm_eV": 10.69, "onset_above_band_gap_eV": 0.39, "onset_of_direct_absorption_at_10_per_μm_eV": 11.12, "direct_absorption_at_589_nm_per_μm": 0, "efficiency_of_an_ideal_solar_cell_0.5_μm_thick_by_direct_absorption_percent": 0.0}, "structure": {"cell": {"a": 4.918, "c": 4.785}, "sites": [["Na", "1a", 0, 0, 0], ["Li", "1d", "1/3", "2/3", 0.5], ["Si", "1f", "2/3", "1/3", 0.5], ["F", "6l", 0.3892, 0.0451, 0.7024]], "relaxed_in": "r²SCAN", "starting_structure": "a calculated one from the Alexandria database"}, "ground_state": {"method": "r²SCAN", "program": "dft", "energy_above_hull_meV_per_atom": 0, "magnetic_order": "none"}, "notes_on_the_results": {"notes": ["Every transition is moved up by 1.42 eV, which makes the least direct gap 10.43 eV, as in HSE06. The band gap in HSE06 is 10.29 eV, and without phonons nothing is absorbed between the two.", "The transition across r²SCAN's least direct gap, at Γ, is weak: its Kane energy 2|p|²/m is 0.06 eV, as a mean over polarisations (0.09 across c and 0.00 along c). That is summed over the 2 transitions within about 0.03 eV of the lowest. The first transition at that point whose mean Kane energy is 1 eV or more lies 0.26 eV higher.", "Some polarisation reaches 1 per μm at 10.63 eV, and at 10.78 eV all of them do, a spread of 0.15 eV. By axis, it is first reached at 10.78 eV across c and 10.63 eV along c.", "Up to 17 eV, the mean ε₂, smoothed by 0.1 eV, has a peak of 0.97 at 15.2 eV."]}, "run_times": {"this_property": ["HSE06 single point (9 atoms, 4×4×4 k-mesh): 7 s on 16 vCPUs (Intel Xeon).", "r²SCAN single point with independent-particle optics (9 atoms, 6×6×6 k-mesh, 60 bands, k·p interpolation between the k-points): 34 s on 4 vCPUs (Intel Xeon).", "r²SCAN single point with independent-particle optics (9 atoms, 6×6×6 k-mesh, 1 k-point for the optics, 22 empty bands): 12 s on 4 vCPUs (Intel Xeon).", "Together these used 4.9 vCPU-minutes."]}}